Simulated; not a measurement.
{"formula": "KOs2O6", "space_group": "Fd-3m", "property": "sound speeds, the Debye temperature, and rough estimates of the thermal conductivity", "method": {"name": "Christoffel's equation for sound, starting from the crystal as relaxed in BLYP", "program": "dft", "run_in": "BLYP", "by_quantity": ["Debye temperature, longitudinal speed of sound, transverse speed of sound: BLYP, from the elastic constants"], "in_general": "The elastic constants, from strained cells in the ground state's own method, give the speeds and the Debye temperature. Cahill's model gives the conductivity of a glass, and Slack's formula a rough one for the crystal, with no scattering calculated and the anharmonicity guessed from Poisson's ratio. In our test on 51 measured crystals, with r²SCAN's elastic constants, Slack's was typically off by a factor of 2.6, either way. The ground state's own program gives the stresses. Our own scripts fit the elastic constants to them, and apply the published formulas."}, "structure": {"origin_choice": 2, "cell": {"a": 10.284}, "sites": [["K", "8a", 0.125, 0.125, 0.125], ["Os", "16d", 0.5, 0.5, 0.5], ["O", "48f", 0.4347, 0.125, 0.125]], "relaxed_in": "BLYP", "starting_structure": "a measured one from the Crystallography Open Database"}, "values": {"longitudinal_sound_speed_of_a_polycrystal_in_km/s": 5.95, "shear_sound_speed_of_a_polycrystal_in_km/s": 3.48, "Debye_mean_of_the_sound_speeds_in_km/s": 3.85, "highest_sound_speed_in_any_direction_in_km/s": 6.16, "lowest_sound_speed_in_any_direction_in_km/s": 3.11, "acoustic_impedance_of_a_polycrystal_in_MRayl": 37.4, "Debye_temperature_from_the_elastic_constants_in_K": 463, "least_lattice_thermal_conductivity_at_300_K_by_Cahill's_model_in_W/(m_K)": 1.02, "lattice_thermal_conductivity_at_300_K_by_Slack's_formula_in_W/(m_K)": null}, "notes_on_the_results": {"notes": ["Sound, from the elastic constants by the DFT code's BLYP: in a polycrystal 5.95 km/s lengthwise and 3.48 in shear, from a bulk modulus of 121 GPa, a shear modulus of 76.2 GPa and a density of 6.30 g/cm³. Its acoustic impedance is 37.4 MRayl.", "The three waves' speeds in km/s are 5.67, 3.75 and 3.75 along a. Over all directions they range from 3.11 to 6.16.", "Debye temperature: 463 K, from a mean speed of 3.85 km/s, which is over the single crystal's directions and weights the slowest waves most.", "Cahill's model gives 1.02 W/(m K) at 300 K for the conductivity that its lattice would have as a glass, which is roughly the least that it could have.", "In BLYP it is a metal, whose electrons carry and scatter heat, so Slack's estimate is left out."]}, "run_times": {"this_calculation": ["BLYP relaxation in a fixed cell for the elastic constants, 2 runs (18 atoms, 10×10×10 k-mesh): 1.9 min (7 steps) and 2.0 min (6 steps) on 16 vCPUs (Intel Xeon)."]}}